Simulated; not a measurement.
{"material": "amorphous Al₄₆Ta₃₈Hf₁₆ oxide", "nominal_atomic_percent": {"Al": 15.54, "Hf": 5.41, "O": 66.22, "Ta": 12.84}, "how_its_cells_were_made": "The learned potential PET-MAD-S 1.6 cooled 6 melts of about 99 atoms (starting temperature 4000 to 4500 K) at 87 to 98 K/ps, with its pressure corrected to DFT's, to 45% of their starting temperature, and then to 300 K in a few ps. VASP, in r²SCAN+rVV10 without spin, then relaxed each glass's atoms and volume at 0 K. Springs kept the hot anions from pairing. So fast a quench leaves more disorder than a real glass has, and the composition may really crystallise or unmix.", "cells": 6, "density": {"method": "The volume that VASP's r²SCAN+rVV10 gave after the learned potential's quench.", "known_error": "It was 4% from the measured density (root mean square) in 45 oxide glasses and dense films.", "g_per_cm3": 6.47}, "thermal_conductivity": {"method": "Calculated by the harmonic theory of Allen and Feldman, in r²SCAN+rVV10 without spin, by our plane-wave PAW DFT code. That relaxed each cell's atoms again at its volume, to 0.003 eV/Å, and found its force constants by perturbation theory, at 500 eV and Γ. They were interpolated to 4×4×4 wavevectors, with the long-ranged forces of the Born charges. A mode's diffusivity sums its couplings to the others by the heat flux, and we gave that sum's delta function a Gaussian's standard deviation of 1.3 meV, which is four spacings of the lower half of the modes. The modes have Bose–Einstein statistics, and the structure is frozen at every temperature. Anharmonicity, the long free paths of sound waves, any electrons' heat and a film's interfaces are left out.", "known_error": "It usually reads low, and it failed its check on films. For about 55 bulk oxide glasses at room temperature, it gave a median 0.8 of the measured value, and 0.65 to 1.1 for eight in ten. About a quarter of those were measured as diffusivities, which we multiplied by our own heat capacities. For 19 oxide and nitride films the median was 0.8 too, but that range was 0.5 to 1.6, and it predicted the changes between one laboratory's films no better than assuming none. In–Zn and In–Ga–Zn oxides read 0.45 to 0.75, and no oxide of Hf or Zr could be checked. Other temperatures are nearly unchecked, and the cold values can be much lower still, as Si₃N₄'s was at 100 K.", "numerical_tests": "In tests on three to fourteen oxide cells each, other k-points, a higher cutoff or HSE06 moved the value at 300 K by under 2%. Twice the atoms moved Al₂O₃'s by 2%, and SiO₂'s by −1 ± 8%. VASP's force constants, with our own sum, agreed within 3% in two cells.", "cautions": ["Some of these results are doubtful; see the notes after them."], "at_300_k_w_per_m_k": 0.805, "its_standard_error_over_the_cells": 0.01, "by_cell_at_300_k_w_per_m_k": {"1": 0.838, "2": 0.771, "3": 0.811, "4": 0.849, "5": 0.758, "6": 0.802}, "thermal_diffusivity_at_300_k_mm2_per_s": 0.339, "by_temperature_w_per_m_k": {"100 K": 0.362, "150 K": 0.519, "200 K": 0.641, "250 K": 0.735, "300 K": 0.805, "400 K": 0.897, "500 K": 0.951, "600 K": 0.984}, "notes_on_the_results": {"cautions": ["In cells 1 and 6, some interpolated modes away from Γ are imaginary, and are left out.", "In cell 1, halving or doubling the Gaussian changes the value at 100 K by 15%."]}}, "minimum_thermal_conductivity": {"method": "Cahill and Pohl's formula, for comparison, with the speeds of sound from Voigt's averages of VASP's r²SCAN+rVV10 elastic constants. For those a learned potential proposed how the ions follow a strain.", "known_error": "For about 75 oxides and nitrides, the value at 300 K was a median 1.0 times the measured one, and 0.7 to 1.6 for eight in ten. Such cells' Young's moduli average about a fifth under the measured ones, so the speeds are probably a tenth low.", "longitudinal_and_transverse_speeds_km_per_s": [5.14, 2.75], "at_300_k_w_per_m_k": 0.99, "at_high_temperature_w_per_m_k": 1.1}, "thermodynamics": {"method": "Our harmonic sums over the same r²SCAN+rVV10 modes of our DFT code, at constant volume.", "known_error": "They weren't checked against measurements. They leave out anharmonicity, expansion, the glass transition and the configurational entropy.", "heat_capacity_j_per_g_k": {"100 K": 0.137, "150 K": 0.214, "200 K": 0.277, "250 K": 0.328, "300 K": 0.367, "400 K": 0.419, "500 K": 0.45, "600 K": 0.47}, "vibrational_entropy_at_300_k_j_per_k_and_mole_of_atoms": 17.3, "zero_point_energy_mev_per_atom": 79.1}, "vibrations": {"method": "Our sums over the same harmonic r²SCAN+rVV10 modes and Allen–Feldman diffusivities of our DFT code, with the cells pooled. A participation ratio is 1 where all atoms share a mode's energy equally.", "known_error": "They weren't checked against measurements. In four cells of various glasses, VASP's wavenumbers agreed within about 5 cm⁻¹ (root mean square). So small a cell describes the lowest band poorly, and overstates a localised mode's participation ratio.", "columns": ["per cent of the modes", "their mean diffusivity in mm²/s", "per cent of the conductivity at 300 K", "their mean participation ratio at Γ", "per cent of the infrared intensity at Γ, by the Born charges of every cell"], "by_wavenumber_per_cm": {"0 to 100": [7.6, 0.594, 18.8, 0.19, 0.6], "100 to 200": [14.5, 0.348, 20.3, 0.29, 3.0], "200 to 300": [14.8, 0.336, 18.5, 0.41, 9.4], "300 to 400": [14.0, 0.328, 15.5, 0.39, 12.4], "400 to 500": [12.4, 0.278, 10.0, 0.35, 14.4], "500 to 600": [11.1, 0.248, 6.7, 0.29, 17.8], "600 to 700": [8.8, 0.26, 4.6, 0.26, 19.8], "700 to 800": [7.2, 0.278, 3.2, 0.24, 12.1], "800 to 900": [5.6, 0.259, 1.8, 0.18, 6.2], "900 to 1000": [3.5, 0.177, 0.6, 0.1, 3.8], "1000 to 1100": [0.4, 0.069, 0.0, 0.04, 0.5]}}, "dielectric_response": {"method": "Perturbation theory in r²SCAN+rVV10 by our DFT code, on a shifted 2×2×2 mesh, with the ions' part from the harmonic modes at Γ. One soft mode can dominate that part in a cell, so these are medians over every cell.", "known_error": "These weren't themselves checked against measurements. In 356 oxide cells both constants were a median 2% above those of a method in VASP, whose static constant erred by about 25% against measured oxides. That one was 1.6 to 1.8 times too high for five of nine films with much La or Zr, and only 0.4 to 0.6 of the four highest measured constants, those of Nb₂O₅, SrTa₂O₆, LaLuO₃ and a bismuth borate.", "electronic_dielectric_constant": 3.74, "static_dielectric_constant": 15.3, "mean_born_charges_e": {"Al": 3.08, "Hf": 4.94, "O": -2.19, "Ta": 5.51}}, "run_times": ["r²SCAN+rVV10 relaxation, perturbation theory with a field and Allen–Feldman sums in our DFT code, 6 runs (98 to 100 atoms): 372 to 695 s each on 16 vCPUs (AMD EPYC)."]}